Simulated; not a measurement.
{"formula": "CsRb2SiF7", "space_group": "P4/mbm", "property": "surface energy and band edges", "of": {"face": "(1 0 0)", "termination": "Rb, with F at 0.36 Å beneath it as cut"}, "method": {"name": "r²SCAN on a slab, with HSE06 for the band edges that are marked so", "program": "dft", "known_error": "In our tests on ten faces, ionisation energies were on average 0.4 eV off in HSE06 and 0.8 in r²SCAN, and up to 1.1 and 1.7 too low (MgO), and seven faces' affinities 0.3 and 0.4 eV off on average, and up to 0.9 and 1.2; the surface energy is untested."}, "notes": ["The cut breaks 12.8 Rb–F (2.86 to 2.91 Å) and 4.3 Cs–F (3.06 Å) bonds per nm², for the two new faces together.", "The slab is bare and stoichiometric. A learned potential (PET-OMat) chose its cut and starting positions, from which r²SCAN relaxed it, with its middle held. A reconstruction may have been missed.", "The remaining notes are on the crystal's structure and ground state.", "The gap of a halide in r²SCAN is typically 25 to 35% too narrow, by our tests."], "caution": "Some of these results are doubtful; see the notes after them.", "structure": {"cell": {"a": 8.031, "c": 5.859}, "sites": [["Cs", "2a", 0, 0, 0], ["Rb", "4h", 0.1935, 0.6935, 0.5], ["Si", "2d", 0, 0.5, 0], ["F", "2b", 0, 0, 0.5], ["F", "4g", 0.1488, 0.6488, 0], ["F", "8k", 0.3948, 0.8948, 0.2068]], "relaxed_in": "r²SCAN", "starting_structure": "a measured one from the Crystallography Open Database", "slab": {"atoms": 66, "thickness_A": 24.1, "surface_cell": {"a": 5.86, "b": 8.03, "gamma": 90.0}}}, "values": {"surface_energy_J_per_m2": 0.22, "ionisation_energy_eV": 5.95, "electron_affinity_eV": -0.68, "ionisation_energy_hse06_eV": 6.96, "electron_affinity_hse06_eV": -0.84, "tensile_surface_stress_averaged_over_directions_N_per_m": 0.1, "outer_atoms_move_out_from_slab_middle_A": {"Rb": -0.21}}, "ground_state": {"method": "r²SCAN", "program": "dft", "energy_above_hull_meV_per_atom": 0, "magnetic_order": "none"}, "notes_on_the_results": {"notes": ["The slab's lowest empty level lies 0.9 eV below the crystal's conduction band. It isn't counted as a state of the face, since it is bound by under 0.7 eV, if at all, and so probably spreads into the vacuum.", "The gap is wider than any in our tests, so the band edges may be off by more than in those."]}, "run_times": {"this_property": ["The learned potential PET-OMat, first guess at the structure, which DFT may not use (22 atoms): 9 s on 4 vCPUs (AMD EPYC).", "The learned potential PET-OMat, screening and relaxations of candidate slabs, 3 runs (at most 128 atoms): from 2.1 min (1 face) to 7.8 min (13 faces) on 16 vCPUs, summing to 12 min.", "r²SCAN relaxation in a fixed cell, 6 runs (cell with vacuum): from 23 s (44 atoms, 6 k-points, 6 steps) to 2.1 min (110 atoms, 3 k-points, 7 steps) on 16 vCPUs (AMD EPYC), summing to 4.9 min.", "r²SCAN single point, 8 runs (cell with vacuum): from 19 s (44 atoms, 12 k-points) to 1.7 min (110 atoms, 8 k-points) on 16 vCPUs (AMD EPYC), summing to 6.5 min.", "r²SCAN single point, 5 runs: from 11 s (22 atoms, 36 k-points) to 33 s (44 atoms, 6 k-points, cell with vacuum) on 4 vCPUs (AMD EPYC), summing to 1.7 min.", "r²SCAN single point with band energies, 3 runs (cell with vacuum): from 74 s (66 atoms, 12 k-points, bands at 22 k-points) to 4.0 min (110 atoms, 8 k-points, bands at 18 k-points) on 16 vCPUs (AMD EPYC), summing to 6.6 min.", "r²SCAN single point with band energies, 2 runs (22 atoms, bands at 1 k-point): 8 s (16 k-points) and 9 s (36 k-points) on 4 vCPUs (AMD EPYC).", "HSE06 single point (22 atoms, 16 k-points): 14 s on 16 vCPUs (AMD EPYC).", "HSE06 single point, 3 runs (cell with vacuum): from 65 s (44 atoms, 6 k-points) to 2.0 min (66 atoms, 3 k-points) on 16 vCPUs (AMD EPYC), summing to 4.6 min.", "Together these used 9.5 vCPU-hours.", "These runs were for 3 cuts of its faces together."]}}